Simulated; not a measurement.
{"formula": "CaNiGa2", "space_group": "Cmcm", "property": "Raman spectrum", "method": {"name": "harmonic modes at Γ, from force constants by perturbation theory in r²SCAN", "program": "The DFT code, with our own scripts for the modes and their symmetries", "known_error": "In our tests on 8 metals, half of 23 measured Raman lines were met within 2.1%, but three were 13 to 15% off."}, "notes": ["The lines' areas aren't calculated.", "The k-points can move a metal's low modes far: in our tests a denser mesh raised one by half in one metal, and made a large imaginary one real in another."], "caution": "Some of these results are doubtful; see the notes after them.", "structure": {"cell": {"a": 4.012, "b": 10.402, "c": 6.889}, "sites": [["Ca", "4c", 0, 0.055, 0.25], ["Ni", "4c", 0, 0.7815, 0.25], ["Ga", "8f", 0, 0.3345, 0.0574]], "relaxed_in": "r²SCAN", "starting_structure": "a measured one from the Crystallography Open Database"}, "values": {"lines_allowed_by_symmetry": 12, "strongest_line_cm-1": null, "strongest_line_percent_of_area": null, "strongest_line_efficiency_1e-9_per_cm_per_sr": null, "total_efficiency_1e-9_per_cm_per_sr": null, "lines": [{"frequency_cm-1": 109, "symmetry": "B3g", "kinetic_energy_and_motion": "Ga 85%, Ni 15%"}, {"frequency_cm-1": 115, "symmetry": "Ag", "kinetic_energy_and_motion": "Ga 66%, Ca 20%"}, {"frequency_cm-1": 119, "symmetry": "B1g", "kinetic_energy_and_motion": "Ga 54%, Ni 34%"}, {"frequency_cm-1": 129, "symmetry": "B3g", "kinetic_energy_and_motion": "Ga 86%"}, {"frequency_cm-1": 141, "symmetry": "B1g", "kinetic_energy_and_motion": "Ca 84%"}, {"frequency_cm-1": 141, "symmetry": "Ag", "kinetic_energy_and_motion": "Ni 70%, Ga 29%"}, {"frequency_cm-1": 175, "symmetry": "B2g", "kinetic_energy_and_motion": "Ga 100%"}, {"frequency_cm-1": 189, "symmetry": "Ag", "kinetic_energy_and_motion": "Ga 64%, Ca 36%"}, {"frequency_cm-1": 200, "symmetry": "B3g", "kinetic_energy_and_motion": "Ca 89%"}, {"frequency_cm-1": 220, "symmetry": "B3g", "kinetic_energy_and_motion": "Ni 81%, Ga 19%"}, {"frequency_cm-1": 228, "symmetry": "Ag", "kinetic_energy_and_motion": "Ca 43%, Ga 41%, Ni 17%"}, {"frequency_cm-1": 231, "symmetry": "B1g", "kinetic_energy_and_motion": "Ni 53%, Ga 44%"}], "optical_modes_by_where_symmetry_allows_them": {"Raman": "4Ag + 3B1g + B2g + 4B3g", "infrared": "3B1u + 3B2u + 2B3u", "neither Raman nor infrared": "Au"}}, "ground_state": {"method": "r²SCAN", "program": "dft", "energy_above_hull_meV_per_atom": 5, "magnetic_order": "none"}, "notes_on_the_results": {"notes": ["In r²SCAN the crystal has no gap, so any laser would be in resonance.", "A separate calculation of its harmonic spectrum, by frozen waves, found no imaginary mode at its own wavevectors."]}, "run_times": {"this_property": ["r²SCAN DFPT Γ-point phonons with their ground state (8 atoms, 600 k-points): 12 min on 16 vCPUs (AMD EPYC)."]}}